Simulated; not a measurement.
{"formula": "Ta8VC4S8", "space_group": "R-3m", "property": "orbital make-up of the electronic states", "method": {"name": "r²SCAN, with Löwdin's projections of the states", "program": "our DFT code", "known_error": "In our tests on 61 crystals, our DFT code and VASP agreed within 0.05 eV on a centre and 1 point on a share nine times in ten, but another choice of orbitals often changes a share by 10 to 60% of itself, and typically moves a centre by 0.1 eV, or by 0.3 for an early metal's d and 0.7 for a metal's p."}, "notes": ["Our DFT code projects the states on free atoms' orbitals, made orthogonal by Löwdin's method, and our own script averages over energy, so counts and shares are approximate.", "A shell's centre is the mean energy of the middle 80% of its filled states, over all its element's atoms, and its marks are the means around their 10% and 90% points. Its count includes its share of the bonds, so a formally empty shell has one too.", "Energies are from the Fermi level, and states are counted down to −17 eV. A shell may have gaps between its marks, so its centre is a mean and needn't be a level. Weight in a distant band can pull a mark far out, and the centre too.", "Densities of states are of both spins, and are converged to about 5%, except beside narrow peaks and in dips. Those at the Fermi level are averaged over about 0.1 eV, so beside a steep edge they take in its tail.", "The rest of the states lies in shells that aren't named, such as most elements' outer s, or in no orbital, as between the atoms. Most metals' empty p shells aren't projected on, so their neighbours' counts and shares take in part of that weight.", "These states are calculated without spin–orbit coupling, which would split Ta 5d.", "The remaining notes are on the crystal's structure and ground state.", "r²SCAN can give a metal moments that are too large, or that the real one lacks, and can choose the wrong order."], "structure": {"cell": {"a": 6.623, "c": 25.902}, "sites": [["Ta", "6c", 0, 0, 0.1226], ["Ta", "18h", 0.1615, 0.8385, 0.2109], ["V", "3a", 0, 0, 0], ["C", "3b", 0, 0, 0.5], ["C", "9d", 0.5, 0, 0.5], ["S", "6c", 0, 0, 0.2742], ["S", "18h", 0.1658, 0.8342, 0.6069]], "relaxed_in": "r²SCAN", "starting_structure": "a calculated one from the Materials Project"}, "values": {"filled_shells": {"Ta 5d": {"electrons_per_atom": 3.8, "centre_eV": null, "lower_mark_eV": null, "upper_mark_eV": -1.0}, "V 3d": {"electrons_per_atom": 3.8, "centre_eV": -1.87, "lower_mark_eV": -5.6, "upper_mark_eV": -0.4}, "C 2p": {"electrons_per_atom": 3.4, "centre_eV": -5.11, "lower_mark_eV": -7.1, "upper_mark_eV": -2.7}, "S 3p": {"electrons_per_atom": 4.5, "centre_eV": -4.19, "lower_mark_eV": -6.3, "upper_mark_eV": -2.0}}, "states_at_the_fermi_level_per_eV_per_atom": 0.2, "mean_states_per_eV_per_atom_in_ranges_from_the_fermi_level": {"−1.5 to 0 eV": 0.31, "−0.3 to 0 eV": 0.26, "0 to 0.3 eV": 0.2, "0 to 1.5 eV": 0.24}, "shares_at_the_fermi_level_percent": {"Ta 5d": 61, "S 3p": 20, "V 3d": 10, "C 2p": 5, "the rest": 3}, "states_at_the_fermi_level_per_eV_per_atom_of_its_element": {"Ta 5d": 0.32, "V 3d": 0.43, "C 2p": 0.055, "S 3p": 0.11}}, "ground_state": {"method": "r²SCAN", "program": "our DFT code", "energy_above_hull_meV_per_atom": 9, "magnetic_order": "antiferromagnetic"}, "notes_on_the_results": {"notes": ["Part of Ta 5d lies far down, among the s bands, which pull its lower mark down to −10.6 eV, and can pull its centre too, which comes out at −4.50 eV, so neither is given as a value.", "Within 1.5 eV of the Fermi level the density of states, per eV and atom and averaged over about 0.1 eV, is highest (0.44) at −0.80 eV. Within 1.5 eV of the Fermi level it is lowest (0.17) at +0.10 eV."]}, "run_times": {"this_property": ["Our DFT code, r²SCAN single point with density of states (42 atoms, 144 k-points, 726-point k-mesh for the density of states, spin-polarised): 5.9 min on 16 vCPUs (AMD EPYC)."]}}